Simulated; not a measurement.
{"formula": "Sr4NiFe3O12", "space_group": "Im-3m", "property": "plasma frequency and Fermi velocity", "method": {"name": "r²SCAN+U (U = 2.4 eV on Ni and 2.5 eV on Fe)", "program": "The DFT code and BoltzTraP2 26.3.1", "known_error": "In our tests on 28 metals, its plasma frequencies missed the measured ones by 13% in the median and were mostly too high, most of all in the magnets Fe and FeSn, at 1.7 and 2.6 times the measured."}, "notes": ["BoltzTraP2 interpolated the bands from 47 irreducible k-points. The sums over the Fermi surface are at 300 K, without spin–orbit coupling. The plasma frequency is Drude's, unscreened. All electrons are taken to have one mean free path λ, which isn't calculated. Correlations that make electrons heavier are left out.", "These figures depend on the U, and this method can leave a real Mott insulator metallic.", "These are the figures of the magnetic order that is given, and can change much with that order.", "The remaining notes are on the crystal's structure and ground state.", "r²SCAN+U can choose the wrong magnetic order, or give one to a crystal that really has none."], "caution": "The crystal's structure or ground state is in some doubt; see the notes after the results.", "values": {"plasma_frequency_eV": 3.28, "rms_fermi_velocity_1e5_m_per_s": 4.42, "resistivity_times_mean_free_path_1e-16_ohm_m2": 26.1, "spin_polarisation_of_current_percent": 92}, "structure": {"cell": {"a": 7.667}, "sites": [["Sr", "8c", 0.25, 0.25, 0.25], ["Ni", "2a", 0, 0, 0], ["Fe", "6b", 0, 0.5, 0.5], ["O", "12d", 0.25, 0, 0.5], ["O", "12e", 0.2556, 0, 0]], "relaxed_in": "r²SCAN+U (U = 2.4 eV on Ni and 2.5 eV on Fe)", "starting_structure": "a calculated one from the Alexandria database"}, "ground_state": {"method": "r²SCAN+U", "program": "dft", "energy_above_hull_meV_per_atom": 23, "magnetic_order": "ferromagnetic"}, "notes_on_the_results": {"notes": ["The mean plasma frequency is 3.21 eV for the majority spin and 0.65 eV for the minority spin, which add in squares. In these sums the two spins have 0.11 and 0.13 states per eV and atom, with root-mean-square velocities of 6.33 and 1.21 × 10⁵ m/s. With one relaxation time, the current's spin polarisation is 92%, in favour of the majority spin.", "The remaining notes are on the crystal's structure and ground state.", "The crystal comes out as a metal with its U, which suits insulators: a U favours moments, and an order of charges or orbitals that would open a gap can be missed."]}, "run_times": {"this_property": ["r²SCAN+U single point with band energies, 3 runs (20 atoms, 8×8×8 k-mesh, spin-polarised): from 11 s (bands at 20 k-points) to 62 s (bands at 320 k-points) on 16 vCPUs, summing to 95 s.", "BoltzTraP2, band interpolation and Boltzmann transport, 2 runs (20 atoms, 10 bands): 10 s (20 irreducible k-points) and 14 s (47 irreducible k-points) on 4 vCPUs (AMD EPYC).", "Together these used 27 vCPU-minutes."]}}